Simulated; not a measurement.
{"formula": "YCo2Ga3", "space_group": "P6/mmm", "property": "relaxed structure and formation energy", "method": {"name": "r²SCAN", "program": "dft", "known_error": "On magnetic metals in our tests, it missed measured formation enthalpies by 0.08 eV per atom and volumes by 2% on average. Its competing phases and elements may have used any of our builds. Put on one zero, their energies agreed within 0.13 meV per atom in nine of ten, but about one magnetic run in fifty ended in another state."}, "notes": ["A learned potential took the relaxation's first steps, and DFT finished it. No distortion of lower symmetry was looked for, except any that an order of spins or orbitals brings, so the crystal may be unstable against one.", "The hull is built from a list of measured and predicted phases of these elements, in the same method. Most of those were relaxed by a learned potential and then loosely by DFT, which in a few left the potential's cell as it was.", "In our tests the cohesive energies of 22 transition metals missed by 0.4 eV per atom on average, and a compound carries its elements' errors in proportion.", "The states at the Fermi level are averaged over about 0.1 eV.", "The formation energy is relative to hcp Y (ferromagnetic in r²SCAN, unlike the real metal; the moments lower that metal by about 40 meV per Y atom), ferromagnetic fcc Co (lower in r²SCAN than its usual form) and α-Ga.", "r²SCAN puts the magnetic metals Cr, Fe and Co too low in energy beside many of their compounds, so one that has been made can seem unstable, most of all where that element is among its competing phases. In our tests, the formation energies of CoSb, Co₂P, Zr₂Co, HfCo₂, FeGe, FeSi and Cr₃Si lay about 0.1 to 0.2 eV per atom above measured ones, but those of Pt's alloys with Cr or Fe (CrPt₃, FePt, FePt₃ and Fe₃Pt) lay about as far below.", "r²SCAN can give a metal moments that are too large, or that the real one lacks, and can choose the wrong order."], "values": {"formation_energy_eV_per_atom": -0.377, "energy_above_hull_meV_per_atom": 81, "cohesive_energy_eV_per_atom": 4.06, "band_gap_eV": 0.0, "states_at_fermi_level_per_eV_per_atom": 0.45, "unenhanced_sommerfeld_coefficient_mJ_per_K2_per_mol_of_atoms": 1.05, "density_g_per_cm3": 7.42, "volume_Å3_per_atom": 15.51, "magnetic_order": "antiferromagnetic", "kind_of_order_is_decided_in_this_method": true, "net_moment_μB_per_formula_unit": 0.0, "dimensions_of_bonding": 3, "is_polar": false, "nearest_neighbours_Å": {"Co–Ga": 2.48, "Y–Co": 3.01}, "neighbours": {"Y": "6 Co at 3.01 Å and 12 Ga at 3.27 Å", "Co": "6 Ga at 2.48 Å, 3 Co at 3.01 Å and 3 Y at 3.01 Å", "Ga": "4 Co at 2.48 Å, 4 Ga at 2.61 Å and 4 Y at 3.27 Å [icosahedron]"}, "shortest_distances_of_other_pairs_Å": {"Y–Y": 3.95}, "lowest_mixture_of_other_formulas": [{"formula": "YCo6Ga6", "space_group": "Immm", "share_of_atoms": 0.542, "formation_energy_eV_per_atom": -0.31, "structure_is_from": "the Materials Project"}, {"formula": "YGa2", "space_group": "P6/mmm", "share_of_atoms": 0.375, "formation_energy_eV_per_atom": -0.773, "structure_is_from": "the Materials Project"}, {"formula": "Co", "share_of_atoms": 0.083}], "energy_above_that_mixture_meV_per_atom": 81}, "structure": {"cell": {"a": 5.217, "c": 3.948}, "sites": [["Y", "1a", 0, 0, 0], ["Co", "2c", "1/3", "2/3", 0], ["Ga", "3g", 0.5, 0, 0.5]], "relaxed_in": "r²SCAN", "before_relaxation": {"source": "a calculated one from the Alexandria database", "space_group": "P6/mmm", "cell": {"a": 5.268, "c": 3.92}, "sites": [["Y", "1a", 0, 0, 0], ["Co", "2c", "1/3", "2/3", 0], ["Ga", "3g", 0.5, 0, 0.5]]}}, "notes_on_the_results": {"notes": ["Another structure of this formula, one from OQMD in space group Cmcm, lies 26 meV per atom below the crystal. That structure has a formation energy of −0.404 eV per atom and 15.5 Å³ per atom, and is listed with 12 atoms in its primitive cell. On its own mesh of k-points, that structure's gap is zero in r²SCAN."]}, "run_times": {"relaxation_and_ground_state": ["The learned potential PET-OMat, first guess at the structure, which DFT may not use (6 atoms): 10 s on 4 vCPUs (AMD EPYC).", "r²SCAN single point, 6 runs (spin-polarised): from 18 s (6 atoms, 150 k-points) to 1.8 min (6 atoms, 640 k-points, light settings) on 4 vCPUs (Intel Xeon), summing to 4.8 min.", "r²SCAN relaxation (6 atoms, 490 k-points, spin-polarised, 5 steps): 99 s on 4 vCPUs (Intel Xeon).", "r²SCAN relaxation (6 atoms, 1,300 k-points, spin-polarised, 4 steps): 43 s on 16 vCPUs (AMD EPYC).", "r²SCAN single point, 2 runs (light settings): 8 s (6 atoms, 640 k-points) and 18 s (12 atoms, 320 k-points, spin-polarised) on 4 vCPUs (Intel Xeon).", "r²SCAN single point, 6 runs (12 atoms, spin-polarised): from 11 s (320 k-points, light settings) to 29 s (480 k-points) on 16 vCPUs, summing to 1.7 min.", "r²SCAN relaxation, 2 runs (12 atoms, spin-polarised): 26 s (700 k-points, 5 steps) and 27 s (210 k-points, 6 steps) on 16 vCPUs (AMD EPYC).", "r²SCAN single point with band energies (12 atoms, 700 k-points, bands at 129 k-points, spin-polarised): 27 s on 16 vCPUs (AMD EPYC).", "Together these used 88 vCPU-minutes."]}}